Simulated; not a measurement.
{"formula": "AcAg2BSe4", "space_group": "I222", "property": "Bader charges", "method": {"name": "r²SCAN, with Bader's analysis of the density", "program": "our DFT code", "known_error": "In our tests on over 100 crystals, our DFT code's and VASP's mean charges of an element differed by 0.01 e in the median, and by about 0.3 e at most, in perchlorates, where our DFT code's match a calculation with all the electrons."}, "notes": ["A Bader charge is not an oxidation state: in a salt it's usually smaller, and in an alloy it also counts how the atoms share the space.", "Our own script averages the atoms' charges, and gives any maximum of the density on a bond between two like atoms of a non-metal or metalloid to those atoms.", "The values leave out spin–orbit coupling.", "The remaining notes are on the crystal's structure and ground state.", "r²SCAN puts Cu's and Ag's filled d levels too high, so such a compound's gap is typically 0.6 to 1.1 eV too narrow, and can close."], "values": {"mean_charges_e": {"Ag": 0.25, "Ac": 2.05, "B": 0.84, "Se": -0.85}, "mean_basin_volumes_Å3": {"Ag": 20.9, "Ac": 25.5, "B": 6.7, "Se": 27.6}}, "structure": {"cell": {"a": 6.872, "b": 6.948, "c": 7.723}, "sites": [["Ag", "4i", 0, 0, 0.2033], ["Ac", "2b", 0.5, 0, 0], ["B", "2d", 0, 0.5, 0], ["Se", "8k", 0.1799, 0.3259, 0.1482]], "relaxed_in": "r²SCAN", "starting_structure": "a calculated one from the Alexandria database"}, "ground_state": {"method": "r²SCAN", "program": "our DFT code", "energy_above_hull_meV_per_atom": 21, "magnetic_order": "none"}, "run_times": {"this_property": ["Our DFT code, r²SCAN single point with Bader charges (8 atoms, 6×6×6 k-mesh): 46 s on 4 vCPUs (Intel Xeon)."]}}